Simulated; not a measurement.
{"formula": "Ba2YGaTe5", "space_group": "Cmc2_1", "property": "relaxed structure and ground state", "method": {"name": "PBE+D3", "program": "dft", "in_general": "The crystal is relaxed with density functional theory in a plane-wave PAW code, using PBE+D3, with spin. That is PBE, a GGA functional, with the D3(BJ) correction for dispersion forces. DFT starts from a learned potential's guess (PET-MAD or PET-OMat) where that lies near the starting structure, and from the starting structure too where the guess goes far. A few collinear magnetic orders are tried wherever a moment survives, and the relaxation keeps the starting symmetry unless such an order lowers it. All this is at 0 K, for perfectly ordered crystals, without zero-point energy, spin–orbit coupling or a Hubbard U.", "caveats": ["Spin–orbit coupling, which is left out, may narrow or close this gap. In our tests on 257 tellurides, pooled over methods from PBE and r²SCAN to hybrids and G₀W₀, it took 0.2 eV off the gap in the median, and up to 0.6."]}, "values": {"volume_Å3_per_atom": 34.43, "density_g_per_cm3": 5.74, "formation_energy_eV_per_atom": -1.321, "band_gap_eV": 0.35, "least_direct_gap_eV": 0.35, "magnetic_order": "none"}, "structure": {"cell": {"a": 4.448, "b": 19.973, "c": 13.951}, "sites": [["Ba", "4a", 0, 0.1209, 0], ["Ba", "4a", 0, 0.1272, 0.3634], ["Y", "4a", 0, 0.2053, 0.6647], ["Ga", "4a", 0, 0.441, 0.2575], ["Te", "4a", 0, 0.0446, 0.6464], ["Te", "4a", 0, 0.2959, 0.0183], ["Te", "4a", 0, 0.3116, 0.3199], ["Te", "4a", 0, 0.3541, 0.6805], ["Te", "4a", 0, 0.4977, 0.9219]], "relaxed_in": "PBE+D3", "starting_structure": "a measured one from the Crystallography Open Database", "before_relaxation": {"space_group": "Cmc2_1", "cell": {"a": 4.441, "b": 20.035, "c": 14.053}, "sites": [["Ba", "4a", 0, 0.1209, 0], ["Ba", "4a", 0, 0.1275, 0.3618], ["Y", "4a", 0, 0.2049, 0.6622], ["Ga", "4a", 0, 0.4413, 0.2583], ["Te", "4a", 0, 0.0449, 0.6501], ["Te", "4a", 0, 0.296, 0.0171], ["Te", "4a", 0, 0.3128, 0.3164], ["Te", "4a", 0, 0.3527, 0.6797], ["Te", "4a", 0, 0.4982, 0.919]]}}, "measured": ["Measured at 153 K: a = 4.441 Å, b = 20.035 Å and c = 14.053 Å (Yin et al., Inorganic Chemistry, 2012; COD 4330899). The relaxed volume is 0.9% smaller. In the measured cell, the relaxed fractional coordinates put every atom within 0.07 Å of its measured place."], "notes_on_the_results": {"notes": ["Relaxed Ba₂YGaTe₅: space group Cmc2_1, 18 atoms in the primitive cell, 34.43 Å³ per atom, 5.74 g/cm³", "Neighbours: Ba1 has 8 Te at 3.40 to 3.89 Å. Ba2 has 7 Te at 3.41 to 3.73 Å [1 more Te at 4.28 Å]. Y has 6 Te at 2.98 to 3.22 Å [YTe₆ octahedron, angles 86 to 95°]. Ga has 4 Te (1 at 2.60 and 3 at 2.73 Å) [GaTe₄ tetrahedron, angles 99 to 117°]. Te1 has 2 Ga at 2.73 Å (109° apart), 1 Y at 3.22 Å and 1 Ba at 3.89 Å. Te2 has 2 Y at 3.02 Å (95° apart) and 3 Ba (2 at 3.46 and 1 at 3.50 Å). Te3 has 1 Ga at 2.73 Å, 2 Y at 3.12 Å and 3 Ba (2 at 3.62 and 1 at 3.73 Å). Te4 has 1 Y at 2.98 Å and 4 Ba (2 at 3.40 and 2 at 3.41 Å). Te5 has 1 Ga at 2.60 Å and 4 Ba (2 at 3.44 and 2 at 3.49 Å). The shortest Y–Ga distance is 3.89 Å.", "Formation energy: −1.321 eV per atom, from bcc Ba (space group Im-3m), hcp Y (space group P6_3/mmc), α-Ga (space group Cmce) and trigonal Te (space group P3_121).", "Magnetism: no moments survive from a start with parallel spins.", "Band gap (PBE+D3): 0.35 eV, direct, at Γ. Spin–orbit coupling, which is left out, may narrow or close this gap. In our tests on 257 tellurides, pooled over methods from PBE and r²SCAN to hybrids and G₀W₀, it took 0.2 eV off the gap in the median, and up to 0.6."]}, "run_times": {"this_calculation": ["PBE+D3 single point, 5 runs (18 atoms): from 33 s (20 k-points, light settings) to 1.7 min (81 k-points) on 4 vCPUs (Intel Xeon), summing to 6.0 min.", "PBE+D3 relaxation (18 atoms, 40 k-points, 7 steps): 25 s on 16 vCPUs (AMD EPYC).", "PBE+D3 single point with band energies, 2 runs (18 atoms, 81 k-points): 30 s (bands at 16 k-points) and 41 s (bands at 66 k-points) on 16 vCPUs.", "s-dftd3, D3 dispersion energies at several volumes (18 atoms): 1 s on 4 vCPUs (Intel Xeon).", "Together these used 50 vCPU-minutes."]}}